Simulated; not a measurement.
{"material": "amorphous SiZrO₄ on 4H-SiC", "family": "amorphous insulators on GaN and silicon carbide", "design": {"channel": "4H-SiC", "host": "Zr", "guest": "Si", "share": 0.5, "nitrogen": 0}, "what": "one cell of amorphous SiZrO₄", "formula": "Zr18O72Si18", "method": "Quenched from the melt with the learned potential PET-MAD, which also gave the vibrations, and relaxed with its cell in r²SCAN (our DFT code). The gap with vibrations is from one snapshot, so its difference from the gap at rest is noisy. A gap is at Γ. It passes over one filled level for every 20 anions, and up to as many empty ones that are spread over fewer than ten atoms. The optical permittivity is from r²SCAN in VASP.", "check_against_measurements": {"summary": "Barriers for holes were compared with 18 photoemission values from three groups, mostly of simple oxides on GaN. A change of insulator within one group's values was 0.63 eV off, against 1.03 eV for predicting no change, but among the metal oxides alone it was hardly better than predicting no change. Barriers for electrons failed the same check (1.6 eV off, no better than no change), and oxynitrides, the interface's own dipole and the other properties are unchecked.", "properties": {"barrier for holes": {"bar": "missed, with an error in a change of 0.63 eV, where 0.5 was allowed and predicting no change gives 1.03", "least_change_taken_as_resolved": "0.65 eV"}}, "failed": {"barrier for electrons": "an error in a change of 1.63 eV, against a bar of 0.50 and 1.60 for predicting no change"}}, "known_limit": "Against 12 measured cases on GaN and SiC, ten of this method's conduction edges were within about 0.8 eV, as often high as low. MgO's was about 3 eV too low, and that of an oxide of Al and Ti 1.5 eV too high. So a change in the barrier for electrons between insulators was no better than predicting none.", "caveats": ["By our own rule, a cell is partly crystallised if its cations' strongest Bragg peak is over half a perfect crystal's. Glassy ones have 0.15 to 0.4 of it, and some lie between.", "The hybrid's gaps of these glasses can miss those of real films by about 2 eV either way. Silica's is 9.9 eV against a measured 8.9 (Afanas'ev and Stesmans, 2000), and MgO's barriers on GaN are 2.3 eV for holes and 0.1 for electrons, against a measured 1.2 and 2.8 (Supardan and colleagues, 2019)."], "quench_ps": 13.8, "partly_crystallised": false, "density_g_cm3": 3.43, "optical_permittivity_zz": 2.902, "gap_ev": {"r2scan": 4.677, "hse06": 5.825, "dielectric_dependent_pbe0": 7.557, "dielectric_dependent_pbe0_with_vibrations": 7.346}, "cations": {"Si": {"anions_around": 4.0, "median_bond_angstrom": 1.625}, "Zr": {"anions_around": 5.944, "median_bond_angstrom": 2.101}}, "largest_force_left_ev_angstrom": 0.059, "structure_from_learned_potential": {"lattice_angstrom": [[11.76, 0.0, 0.0], [0.0, 11.76, 0.0], [0.0, 0.0, 11.76]], "sites_fractional": [["Zr", 0.514, 0.9166, 0.1074], ["O", 0.0103, 0.8006, 0.3015], ["O", 0.448, 0.0449, 0.9929], ["Zr", 0.1412, 0.3962, 0.6364], ["Si", 0.7538, 0.6556, 0.0074], ["Zr", 0.6295, 0.6244, 0.2739], ["O", 0.6668, 0.6263, 0.1086], ["Zr", 0.3315, 0.808, 0.5839], ["Si", 0.2898, 0.1588, 0.5116], ["O", 0.3986, 0.259, 0.8], ["Si", 0.7623, 0.219, 0.8938], ["O", 0.7691, 0.9556, 0.6976], ["O", 0.8633, 0.1443, 0.8272], ["Si", 0.9889, 0.0343, 0.0421], ["Si", 0.0956, 0.9737, 0.5664], ["Si", 0.4833, 0.0511, 0.6405], ["Zr", 0.4299, 0.3459, 0.6235], ["O", 0.594, 0.6108, 0.475], ["Si", 0.3962, 0.7522, 0.3057], ["O", 0.5216, 0.0589, 0.7737], ["O", 0.118, 0.5523, 0.5831], ["O", 0.825, 0.3104, 0.4254], ["O", 0.348, 0.1392, 0.3905], ["Zr", 0.1621, 0.2283, 0.0986], ["O", 0.0032, 0.4409, 0.3821], ["O", 0.9818, 0.9419, 0.94], ["Si", 0.6429, 0.3651, 0.71], ["O", 0.7629, 0.4311, 0.722], ["O", 0.409, 0.1587, 0.5922], ["O", 0.0608, 0.4394, 0.7978], ["O", 0.8875, 0.3815, 0.1985], ["O", 0.836, 0.512, 0.5138], ["O", 0.4245, 0.9933, 0.2269], ["O", 0.3865, 0.6417, 0.577], ["Zr", 0.9964, 0.2813, 0.8667], ["O", 0.7286, 0.8433, 0.5098], ["O", 0.6472, 0.4573, 0.2792], ["O", 0.3894, 0.8216, 0.4256], ["O", 0.0832, 0.3722, 0.9912], ["Si", 0.4594, 0.576, 0.477], ["O", 0.9153, 0.5953, 0.7324], ["O", 0.1096, 0.3382, 0.2148], ["O", 0.6557, 0.2716, 0.8161], ["O", 0.1672, 0.6822, 0.7781], ["Zr", 0.7516, 0.3259, 0.2782], ["O", 0.8451, 0.3199, 0.9362], ["O", 0.6655, 0.9672, 0.1321], ["O", 0.8667, 0.0598, 0.0959], ["O", 0.8744, 0.6782, 0.0722], ["Si", 0.0039, 0.6405, 0.0886], ["O", 0.2321, 0.8676, 0.9271], ["O", 0.8142, 0.9728, 0.2964], ["Si", 0.9122, 0.4018, 0.4814], ["O", 0.2768, 0.1537, 0.1871], ["O", 0.0871, 0.006, 0.1316], ["Zr", 0.5157, 0.1652, 0.9032], ["O", 0.4806, 0.611, 0.8624], ["O", 0.5319, 0.4443, 0.7262], ["O", 0.219, 0.9756, 0.3161], ["O", 0.5097, 0.7738, 0.2253], ["O", 0.2737, 0.2444, 0.9726], ["O", 0.7632, 0.6949, 0.3488], ["Si", 0.3182, 0.0622, 0.2796], ["O", 0.491, 0.8435, 0.9449], ["O", 0.2812, 0.7614, 0.234], ["O", 0.4376, 0.4431, 0.486], ["O", 0.9851, 0.3462, 0.5845], ["O", 0.2528, 0.2872, 0.544], ["Zr", 0.0956, 0.7817, 0.9008], ["Zr", 0.3674, 0.9293, 0.8493], ["Zr", 0.7558, 0.6568, 0.5266], ["Zr", 0.3346, 0.5939, 0.7845], ["O", 0.3021, 0.4502, 0.6948], ["O", 0.919, 0.7349, 0.5305], ["Si", 0.0095, 0.4267, 0.2453], ["Zr", 0.577, 0.7396, 0.8259], ["O", 0.6746, 0.1506, 0.974], ["Si", 0.7647, 0.0444, 0.1905], ["O", 0.7095, 0.7627, 0.9334], ["Si", 0.6703, 0.9119, 0.6123], ["O", 0.5992, 0.2887, 0.6057], ["O", 0.0805, 0.7562, 0.0814], ["O", 0.0371, 0.157, 0.988], ["Si", 0.2723, 0.2088, 0.8391], ["O", 0.0434, 0.5943, 0.9605], ["O", 0.3832, 0.9567, 0.6496], ["Si", 0.7908, 0.5579, 0.7723], ["O", 0.0389, 0.0221, 0.6832], ["O", 0.1951, 0.0657, 0.5384], ["O", 0.4294, 0.6194, 0.345], ["O", 0.2499, 0.5187, 0.9168], ["O", 0.1587, 0.8462, 0.5847], ["O", 0.7177, 0.169, 0.2251], ["O", 0.7717, 0.5569, 0.9096], ["Zr", 0.032, 0.6818, 0.6486], ["O", 0.704, 0.647, 0.7087], ["O", 0.1571, 0.2515, 0.7736], ["O", 0.9841, 0.8128, 0.7705], ["Zr", 0.9132, 0.9722, 0.7767], ["Zr", 0.8838, 0.8572, 0.3972], ["Si", 0.1191, 0.4846, 0.9166], ["O", 0.5914, 0.0178, 0.5646], ["O", 0.2804, 0.0734, 0.8249], ["O", 0.9936, 0.9614, 0.4771], ["O", 0.5811, 0.8343, 0.6824], ["O", 0.3723, 0.7736, 0.7561], ["O", 0.0338, 0.5516, 0.1861], ["Zr", 0.1396, 0.8603, 0.2224]]}, "structure_after_r2scan": {"lattice_angstrom": [[11.377, 0.058, 0.161], [0.058, 11.897, 0.107], [0.161, 0.107, 11.804]], "sites_fractional": [["Zr", 0.5199, 0.9139, 0.1069], ["O", 0.0208, 0.8111, 0.2922], ["O", 0.4308, 0.0342, 0.9965], ["Zr", 0.1349, 0.4011, 0.6304], ["Si", 0.7597, 0.6592, 0.0035], ["Zr", 0.6398, 0.63, 0.2734], ["O", 0.6684, 0.6314, 0.1061], ["Zr", 0.3524, 0.8108, 0.5968], ["Si", 0.2902, 0.1597, 0.5081], ["O", 0.3883, 0.2549, 0.7817], ["Si", 0.7421, 0.2175, 0.902], ["O", 0.754, 0.9273, 0.7126], ["O", 0.841, 0.1397, 0.8311], ["Si", 0.9879, 0.0417, 0.0339], ["Si", 0.0975, 0.9714, 0.5716], ["Si", 0.484, 0.0573, 0.6507], ["Zr", 0.4242, 0.3444, 0.616], ["O", 0.5973, 0.6186, 0.4697], ["Si", 0.4027, 0.7608, 0.312], ["O", 0.5188, 0.0665, 0.7828], ["O", 0.117, 0.5549, 0.5733], ["O", 0.8131, 0.3064, 0.4294], ["O", 0.3497, 0.1432, 0.3856], ["Zr", 0.1625, 0.2163, 0.0924], ["O", 0.0044, 0.424, 0.3833], ["O", 0.9716, 0.9403, 0.9475], ["Si", 0.631, 0.3747, 0.7235], ["O", 0.7563, 0.4362, 0.7318], ["O", 0.4121, 0.1583, 0.586], ["O", 0.0588, 0.4402, 0.7974], ["O", 0.88, 0.3776, 0.2038], ["O", 0.8314, 0.5082, 0.5109], ["O", 0.4369, 0.9969, 0.2291], ["O", 0.3923, 0.6403, 0.5857], ["Zr", 0.9837, 0.2845, 0.8626], ["O", 0.7342, 0.8473, 0.5055], ["O", 0.6433, 0.4639, 0.283], ["O", 0.3927, 0.8265, 0.4314], ["O", 0.0863, 0.362, 0.9856], ["Si", 0.4605, 0.5796, 0.4772], ["O", 0.9198, 0.5967, 0.7233], ["O", 0.1059, 0.3228, 0.2088], ["O", 0.6345, 0.2828, 0.8309], ["O", 0.175, 0.6746, 0.7777], ["Zr", 0.7383, 0.3238, 0.2839], ["O", 0.8308, 0.3131, 0.9435], ["O", 0.6748, 0.9669, 0.1277], ["O", 0.8699, 0.0779, 0.1006], ["O", 0.8828, 0.6765, 0.0688], ["Si", 0.0133, 0.6324, 0.0928], ["O", 0.2259, 0.8648, 0.9338], ["O", 0.817, 0.9784, 0.2964], ["Si", 0.9043, 0.3937, 0.4829], ["O", 0.2934, 0.1624, 0.1785], ["O", 0.0978, 0.0257, 0.1175], ["Zr", 0.4857, 0.1701, 0.9151], ["O", 0.5006, 0.6123, 0.8675], ["O", 0.5123, 0.453, 0.7287], ["O", 0.2174, 0.9863, 0.3039], ["O", 0.525, 0.7785, 0.2355], ["O", 0.2855, 0.2343, 0.9621], ["O", 0.7767, 0.6973, 0.3471], ["Si", 0.3251, 0.0693, 0.2742], ["O", 0.4984, 0.8454, 0.9451], ["O", 0.2959, 0.7787, 0.2279], ["O", 0.4419, 0.4476, 0.4827], ["O", 0.9733, 0.3433, 0.5911], ["O", 0.2502, 0.287, 0.5392], ["Zr", 0.097, 0.7677, 0.8998], ["Zr", 0.3645, 0.9294, 0.8575], ["Zr", 0.7641, 0.6577, 0.5243], ["Zr", 0.3578, 0.5806, 0.78], ["O", 0.2953, 0.4482, 0.6866], ["O", 0.9283, 0.7345, 0.5248], ["Si", 0.0081, 0.415, 0.2462], ["Zr", 0.5806, 0.7463, 0.8207], ["O", 0.6477, 0.1545, 0.985], ["Si", 0.7629, 0.05, 0.1928], ["O", 0.7202, 0.7655, 0.9266], ["Si", 0.6659, 0.9054, 0.6092], ["O", 0.6, 0.3003, 0.6165], ["O", 0.0925, 0.7455, 0.0839], ["O", 0.0377, 0.1567, 0.9685], ["Si", 0.2614, 0.2043, 0.828], ["O", 0.0567, 0.585, 0.9658], ["O", 0.3825, 0.962, 0.6627], ["Si", 0.7929, 0.5617, 0.7721], ["O", 0.028, 0.016, 0.6854], ["O", 0.1964, 0.0654, 0.5403], ["O", 0.4205, 0.6267, 0.3505], ["O", 0.2635, 0.5025, 0.907], ["O", 0.1677, 0.8478, 0.5943], ["O", 0.7048, 0.1685, 0.2307], ["O", 0.7807, 0.56, 0.9095], ["Zr", 0.0435, 0.6876, 0.6444], ["O", 0.7046, 0.6502, 0.7068], ["O", 0.1454, 0.2495, 0.766], ["O", 0.9838, 0.8094, 0.7767], ["Zr", 0.9016, 0.9652, 0.7861], ["Zr", 0.8903, 0.8617, 0.3943], ["Si", 0.1267, 0.4748, 0.9129], ["O", 0.5972, 0.0222, 0.5741], ["O", 0.2696, 0.0703, 0.8249], ["O", 0.9994, 0.9581, 0.4783], ["O", 0.5629, 0.8217, 0.6569], ["O", 0.3802, 0.7688, 0.7688], ["O", 0.0353, 0.541, 0.1902], ["Zr", 0.1487, 0.8713, 0.2057]]}, "run_times": ["r²SCAN and HSE06 on the channel's crystal in our DFT code (8 atoms): 8 s on 16 vCPUs (Intel Xeon).", "melt, quench and vibrations of the glass with PET-MAD, 6 runs (108 atoms): 3,154 to 3,234 s each on 4 vCPUs (AMD EPYC).", "r²SCAN relaxation of the glass in our DFT code, 6 runs (108 atoms): 109 to 678 s each on 16 vCPUs (AMD EPYC, Intel Xeon).", "levels of the glass in our DFT code, once with HSE06 and twice with dielectric-dependent PBE0, 6 runs (108 atoms): 219 to 726 s each on 16 vCPUs (AMD EPYC, Intel Xeon).", "melt and quench of the insulator on the channel with PET-MAD, 10 runs (282 atoms): 818 to 1,541 s each on 16 vCPUs (AMD EPYC, Intel Xeon).", "r²SCAN relaxation of the stack in our DFT code, 10 runs (378 atoms): 175 to 393 s each on 16 vCPUs (AMD EPYC, Intel Xeon)."]}